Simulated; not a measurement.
{"property": "capture of carriers at a defect's level", "host": "Hf₀.₅Zr₀.₅O₂ in hafnia's polar orthorhombic form, with Hf and Zr in alternate (001) planes", "formula": "HfZrO4", "space_group": "Pc", "defect": "a vacancy of Hf next to an interstitial H", "symbol": "v_Hf–H_i", "level": "(0/-1)", "series": ["Capture at the levels of v_Hf–H_i in Hf₀.₅Zr₀.₅O₂ in hafnia's polar orthorhombic form, with Hf and Zr in alternate (001) planes", "Capture at the (0/-1) level of v_Hf in Hf₀.₅Zr₀.₅O₂ in hafnia's polar orthorhombic form, with Hf and Zr in alternate (001) planes, alone and with a neighbouring defect", "Capture at the (0/-1) level of H_i in Hf₀.₅Zr₀.₅O₂ in hafnia's polar orthorhombic form, with Hf and Zr in alternate (001) planes, alone and with a neighbouring defect"], "method": "Every value is calculated by DFT, and not measured, in our plane-wave PAW DFT code. Each is under its method's name: the screened hybrid HSE06; DD-r²SCAN, which is r²SCAN with a share of 1/ε∞ = 0.205 of unscreened exact exchange; the middle-range hybrid HISS; or plain r²SCAN, whose gap is too narrow. The cell has 144 sites, on r²SCAN's lattice, with one mean-value k-point and smooth cutoffs centred on 510 eV (HSE06 and HISS) and 540 eV (DD-r²SCAN and r²SCAN). Each charge's start came from a search of many sites, shapes and spins in r²SCAN and HSE06, on an earlier build. HSE06 relaxed those starts. To find two states that a downhill path joins, one charge's structure is then given the other charge and relaxed. Each method relaxed both states at those spins, and followed each along the line through the minima, with closed shells kept unpolarised. Lower electronic states were searched for at both minima's structures, and not at the other points. The points take a looser SCF tolerance than the default, which moved a test's energy by under 0.2 meV. Where the carrier leaves its orbital on the defect, the difference of the two curves is extended as a straight line. Levels have Kumagai and Oba's correction (Phys. Rev. B 89, 195205), and count from that method's own band edges. The ions beyond the cell are added, as a second vibration that a point charge displaces, to the relaxation energies, Huang–Rhys factors, light, barriers and cross-sections. Cross-sections follow Alkauskas, Yan and Van de Walle (Phys. Rev. B 90, 075202), on each method's anharmonic curves. All take HSE06's electron–phonon coupling with the bands within 26 meV of the edge, uncorrected for the cell's charge, and a point charge's Sommerfeld factor at HSE06's harmonic mean mass. That analysis is by our own code. There is no spin–orbit coupling, dispersion term, vibrational entropy or narrowing of the gap by vibrations.", "lab_check": {"result": "This kind missed most of the marks that were set before it was compared with measurements. Only its levels passed. The figures are HSE06's, mostly for Si, Ge and GaN, and no gate oxide or silicon nitride was checked.", "levels": "Passed in HSE06 and DD-r²SCAN, and missed in the other two. 55 of 57 were found, and missed by 0.13 eV on average (10% of the gap), and by up to 0.67. DD-r²SCAN's missed by 0.13, HISS's by 0.18 and r²SCAN's by 0.28. Differences within a host missed by 0.14 eV, which is 90% of their mean size, though those over 0.2 eV had the right sign in 93% of pairs. The only three in oxides (Ga₂O₃ and ZnO) were all about 0.4 eV too shallow (34 to 71% of their depth). HSE06's gaps of GaN and AlN are 8% too narrow, and the other hybrids' 5 to 16% too wide. Oxides' gaps may be further off.", "relaxation_energies": "Missed. 20 were too large by 0.17 eV on average (53% of the measured mean), as an offset and not a factor, and the other hybrids' were larger still. In GaN about 0.07 eV of that comes from how the measured ones are defined. Changes within a host were good to 28%, and those over 0.1 eV had the right sign in 96% of pairs. Ten phonon energies were 37% too low, largely as they leave out the ions beyond the cell.", "light": "Missed. All 16 energies were too low, by 0.45 eV on average (17%; DD-r²SCAN's missed by 12% and HISS's by 11%) and by up to 1.3 in ZnO, though changes over 0.2 eV within a host all had the right sign. Ten widths in GaN were within 11% on average, but their order was unreliable.", "cross_sections": "Missed badly. 30 of 44 got a value. The 16 that release under three times their relaxation energy were off by a median factor of 10, and by up to 10⁵. The other 14 were off by a median factor of about 6,000, and by up to 10¹⁰ or more, nearly all too low, as were all 7 at attractive centres.", "barriers": "Missed. The cross-sections' own had a value for only 11, which missed by 0.02 eV on average, or as much as their size. Of the 16 classical barriers on the curves, 8 were under 0.1 eV, and the rest were 0.12 to 2.3 eV. So a high barrier or a small cross-section here doesn't show that the real capture is slow."}, "known_error": "A random sample, of 69 levels of 25 defects, was repeated in HSE06 in a cell about twice as large, at one k-point. In gaps over 2 eV the levels moved by 0.3% of the gap on average, the relaxation energies by 1.5% of their mean and the barriers by 5% of theirs. In narrower gaps those were 1.3%, 7% and 27%, the last mostly in a few cases. Cross-sections typically moved under twofold, but at worst by over 10⁵ (in Ge). By the later, fuller set of those repeats, about one in nine distances between the minima, and one in seven Huang–Rhys factors, moved by 10% or more. Searching 26 crossings in all coordinates changed their barriers by about 20% of their mean, and lowered 5 by over 0.1 eV. In a small cell, VASP's HSE06 repeated 172 sums of the two relaxation energies to 0.3% of their mean in the wider gaps, and to 0.5% in the narrower. In one more it ended in another electronic state, and was 55% higher. A barrier that rests on an extended curve is rough. Searching 61 defects again, with three times the random moves, found a lower state at 7 of their 183 stable charges (4%).", "definitions": "Q is the mass-weighted distance along the straight line from the higher charge's minimum (x = 0) to the lower's (x = 1). A charge's relaxation energy is its energy at the other's structure above its own minimum. Its phonon energy is from the cell's curvature along Q about that minimum, and its Huang–Rhys factor counts the phonons in its relaxation. A barrier on the curves is the least classical energy at which the two states meet, with the carrier at its band's edge. Tunnelling or a crossing off the line can make a real activation energy far lower, and a repulsive centre's field adds to it. Marcus's is (released − λ)²/4λ, for the mean relaxation energy λ, where the two are within twofold. A capture is inverted if it releases more than the final charge's relaxation energy. Light's energies are vertical ones, between the level and that band's edge. They're given where they lie in the gap and both charges keep the carrier on the defect, and don't show that it glows. A width is at half height, for a Gaussian. It takes one vibration along the line for all those in the cell, and so is narrower than they would give wherever soft and stiff ones both take part. A cross-section is for direct capture by many phonons alone, into one final structure, and is the coefficient over √(3kT/m), with the density-of-states mass. It leaves out capture through excited or hydrogen-like states, other vibrations, Auger capture and light, so a real one can be far larger. The carrier is taken to be in its band, though many oxides trap holes by themselves. A host's atom between the sites, with an empty site beside it, has sometimes just swung aside by about 1 Å, with its bonds whole. A small v is a vacancy.", "notes_with_values_in_HSE06_unless_they_name_another_method": ["In this host HSE06 traps a hole with no defect, about 0.35 eV from its band's edge. So a defect binds one only by as much as its level is deeper than that."], "band_gap_eV": {"HSE06": 5.62, "DD-r²SCAN": 6.33, "HISS": 6.49, "r²SCAN": 4.47}, "level_above_valence_band_eV": {"HSE06": 1.65, "DD-r²SCAN": 1.98, "HISS": 2.15, "r²SCAN": 0.87}, "distance_between_the_minima_u½Å": {"HSE06": 2.67, "DD-r²SCAN": 2.67, "HISS": 2.63, "r²SCAN": 2.58}, "longest_move_of_an_atom_Å": {"HSE06": 0.24, "DD-r²SCAN": 0.25, "HISS": 0.23, "r²SCAN": 0.24}, "part_of_each_relaxation_energy_from_ions_beyond_the_cell_eV": 0.29, "states": [{"charge": 0, "net_spin_μB": 1, "structure_in_HSE06": "One H lies between the sites, with 1 O at 0.97 Å. A 3-fold site of O is empty, 1.08 Å from the O and 2.66 Å from the H. A 7-fold site of Hf is empty, 1.59 Å from the O and 1.54 Å from the H. The two empty sites are 2.04 Å apart. Those two atoms are 2.45 Å apart.", "relaxation_is_a_rough_one_from_an_extended_curve_in": "r²SCAN", "relaxation_energy_eV": {"HSE06": 1.47, "DD-r²SCAN": 1.51, "HISS": 1.63, "r²SCAN": 1.06}, "phonon_energy_meV": {"HSE06": 39, "DD-r²SCAN": 39, "HISS": 41, "r²SCAN": 36}, "Huang_Rhys_factor": {"HSE06": 34.0, "DD-r²SCAN": 35.0, "HISS": 36.0, "r²SCAN": 25.0}}, {"charge": -1, "net_spin_μB": 0, "structure_in_HSE06": "One H lies between the sites, with 1 O at 0.97 Å. A 7-fold site of Hf is empty, 1.40 Å from the H. Of the host's other atoms, these have drawn together: O–O from 2.72 to 1.45 Å. Of the host's other atoms, these have drawn apart: O–Hf from 2.14 to 3.24 Å.", "relaxation_energy_eV": {"HSE06": 1.56, "DD-r²SCAN": 1.59, "HISS": 1.66, "r²SCAN": 1.4}, "phonon_energy_meV": {"HSE06": 40, "DD-r²SCAN": 40, "HISS": 42, "r²SCAN": 38}, "Huang_Rhys_factor": {"HSE06": 35.0, "DD-r²SCAN": 36.0, "HISS": 36.0, "r²SCAN": 32.0}}], "electron_capture": {"reaction": "v_Hf–H_i(0) + e⁻ → v_Hf–H_i(-1)", "centre": "neutral", "energy_released_eV": {"HSE06": 3.97, "DD-r²SCAN": 4.35, "HISS": 4.35, "r²SCAN": 3.6}, "Marcus's_barrier_eV": {"HSE06": 1.0, "DD-r²SCAN": 1.26, "HISS": 1.11, "r²SCAN": 1.14}, "emitted_light_eV": {"HSE06": 2.41, "DD-r²SCAN": 2.76, "HISS": 2.69, "r²SCAN": 2.2}, "its_width_at_0_K_eV": {"HSE06": 0.62, "DD-r²SCAN": 0.63, "HISS": 0.65, "r²SCAN": 0.6}, "absorbed_light_that_frees_the_carrier_eV": {"HSE06": 5.44, "DD-r²SCAN": 5.86, "HISS": 5.98}, "direct_multiphonon_cross_section_at_300_K_cm²": {"HSE06": "under 1e-24", "DD-r²SCAN": "under 1e-24", "HISS": "under 1e-24", "r²SCAN": 6.9e-24}, "in_HSE06": {"coupling_eV_per_u½Å": 0.021, "coupling_taken_at": "v_Hf–H_i(-1)", "Sommerfeld_factor_at_300_K": 1.0}}, "hole_capture": {"reaction": "v_Hf–H_i(-1) + h⁺ → v_Hf–H_i(0)", "centre": "attractive", "energy_released_eV": {"HSE06": 1.65, "DD-r²SCAN": 1.98, "HISS": 2.15, "r²SCAN": 0.87}, "barrier_rests_on_an_extended_curve_in": "HSE06, DD-r²SCAN, HISS and r²SCAN", "barrier_on_the_curves_eV": {"HSE06": 0.01, "DD-r²SCAN": 0.05, "HISS": 0.05, "r²SCAN": 0.01}, "Marcus's_barrier_eV": {"HSE06": 0.0, "DD-r²SCAN": 0.03, "HISS": 0.04, "r²SCAN": 0.03}, "emitted_light_eV": {"HSE06": 0.18, "DD-r²SCAN": 0.47, "HISS": 0.52}, "absorbed_light_that_frees_the_carrier_eV": {"HSE06": 3.2, "DD-r²SCAN": 3.57, "HISS": 3.81, "r²SCAN": 2.27}, "no_cross_section": "No usable electron–phonon coupling was obtained."}, "agreement_between_methods": {"the_level_lies": {"in the gap's lower half": "HSE06, DD-r²SCAN, HISS and r²SCAN"}, "the_lower_barrier_on_the_curves_is": {"the hole's": "HSE06, DD-r²SCAN, HISS and r²SCAN"}, "the_electron's_capture_is": {"inverted": "HSE06, DD-r²SCAN, HISS and r²SCAN"}, "the_hole's_capture_is": {"inverted": "HSE06, DD-r²SCAN and HISS", "not inverted": "r²SCAN"}, "range_of_λ_among_the_hybrids_as_percent_of_its_mean": 9}, "atoms_in_HSE06": {"orbital_that_takes_the_carrier": "By Löwdin's projections at x = 0.5 and one k-point, which can make like atoms differ, it has 57% on O1 (mostly p) and 27% on O3 (mostly p), and 1% on the half of the atoms that is furthest from the defect.", "bonds_and_near_distances_that_change_most_Å_from_0_to_-1": ["O3–Zr1 3.029 → 2.747", "Zr1–O1 2.393 → 2.132", "O6–O3 3.307 → 3.537", "O3–O4 4.130 → 4.349", "Zr2–O3 2.416 → 2.254", "O3–O2 2.959 → 3.106", "O3–Hf2 2.273 → 2.128", "O3–O1 1.306 → 1.449", "O12–Hf2 2.088 → 2.181"], "shortest_distances_between_a_vacancy's_neighbours_Å": ["O–O 2.61 → 2.61 (2.53 in the perfect crystal)", "O–O 2.72 → 2.73 (2.53 in the perfect crystal)", "O–O 2.68 → 2.80 (2.54 in the perfect crystal)", "O–O 2.77 → 2.77 (2.53 in the perfect crystal)", "O–O 2.80 → 2.83 (2.79 in the perfect crystal)"], "columns": "atom | place at x = 0, in Å from the defect's middle | move to x = 1, in Å | moments at x = 0 and 1, in μB | Bader charges likewise", "nearest_atoms": ["O1 | 0.38 0.55 -0.72 | -0.11 0.03 -0.14 | 0.57 0.00 | -0.30 -0.66", "H1 | 0.08 -0.50 1.47 | 0.10 0.09 -0.17 | 0.00 0.00 | 0.64 0.65", "O2 | 0.65 0.05 2.04 | 0.03 0.02 -0.06 | 0.00 0.00 | -1.33 -1.34", "O3 | 1.64 0.24 -0.74 | 0.06 0.14 -0.19 | 0.34 0.00 | -0.52 -0.80", "O5 | -1.34 2.88 -1.25 | -0.03 0.06 0.01 | 0.00 0.00 | -1.41 -1.40", "Zr1 | -0.02 1.85 -2.69 | 0.05 -0.06 0.10 | 0.01 0.00 | 2.72 2.72", "Hf1 | -2.58 1.87 0.10 | 0.03 0.00 -0.01 | 0.00 0.00 | 2.75 2.74", "O6 | 1.54 -2.31 1.36 | 0.00 0.00 0.00 | 0.00 0.00 | -1.33 -1.33", "O7 | 1.45 -2.35 -1.41 | -0.01 -0.02 0.01 | 0.01 0.00 | -1.33 -1.34", "O8 | -1.86 0.85 1.77 | 0.00 0.01 0.01 | 0.00 0.00 | -1.37 -1.37", "O10 | 1.29 2.82 -1.29 | -0.01 0.12 0.00 | 0.02 0.00 | -1.39 -1.38", "O11 | -3.19 0.16 -0.74 | 0.00 0.00 0.00 | 0.00 0.00 | -1.38 -1.39", "Hf2 | 2.91 1.95 0.05 | -0.07 -0.05 -0.04 | 0.02 0.00 | 2.76 2.77", "Zr2 | 2.51 -0.97 -2.64 | -0.04 0.04 0.05 | 0.00 0.00 | 2.73 2.74", "O12 | 4.08 3.20 1.24 | 0.00 0.00 0.01 | 0.01 0.00 | -1.38 -1.39"]}, "curves_in_HSE06": {"columns": "x | Q in u½Å | the cell's energy in eV above its own minimum, of v_Hf–H_i(0) | of v_Hf–H_i(-1). Brackets mark a point that the curve leaves out, as one charge's electrons are changing their state there or before it, and a dash one that wasn't obtained.", "points": ["-1.42 | -3.79 | 2.593 | 6.728", "-1.04 | -2.78 | 1.398 | 4.939", "-0.68 | -1.82 | 0.601 | 3.445", "-0.33 | -0.89 | 0.143 | 2.212", "0.00 | 0.00 | 0.000 | 1.270", "0.25 | 0.67 | 0.079 | 0.726", "0.50 | 1.33 | 0.313 | 0.328", "0.75 | 2.00 | 0.691 | 0.084", "1.00 | 2.67 | 1.179 | 0.000", "1.33 | 3.54 | (1.665) | 0.148", "1.65 | 4.41 | – | 0.612", "1.97 | 5.27 | – | 1.413", "2.30 | 6.15 | – | 2.611"]}, "host_crystal": {"primitive_cell_Å": ["0.0000 5.0511 0.0000", "-0.0077 0.0000 5.0781", "5.2654 0.0000 -0.0080"], "supercell_matrix": [[-2, 1, -1], [1, -2, -1], [-1, -2, 1]], "nearest_image_Å": 12.5, "means_over_directions_in_r²SCAN": {"optical_permittivity": 4.88, "static_permittivity": 23.6, "mean_longitudinal_optical_phonon_meV": 83}, "masses_of_one_band_and_valley_in_HSE06": {"electron": {"density_of_states": 1.8, "harmonic_mean": 1.8}, "hole": {"density_of_states": 2.5, "harmonic_mean": 1.7}}}, "run_times": ["HSE06 relaxation and search for lower electronic states in our DFT code, 3 runs (144 atoms): 36 to 60 s each on one H100.", "HSE06 in our DFT code: both charges' relaxations, the points of both curves, and the searches for lower electronic states (144 atoms): 218 s on one H100.", "HSE06 relaxation of the perfect supercell, and band edges in the primitive cell, in our DFT code (144 atoms): 24 s on one H200.", "HSE06 electron–phonon couplings with the band edges in our DFT code (144 atoms): 167 s on one H100.", "DD-r²SCAN in our DFT code: both charges' relaxations, the points of both curves, and the searches for lower electronic states (144 atoms): 269 s on one H100.", "DD-r²SCAN relaxation of the perfect supercell, and band edges in the primitive cell, in our DFT code (144 atoms): 24 s on one H200.", "HISS in our DFT code: both charges' relaxations, the points of both curves, and the searches for lower electronic states (144 atoms): 291 s on one H100.", "HISS relaxation of the perfect supercell, and band edges in the primitive cell, in our DFT code (144 atoms): 34 s on one H200.", "r²SCAN in our DFT code: both charges' relaxations, the points of both curves, and the searches for lower electronic states (144 atoms): 1,065 s on 32 vCPUs (AMD EPYC 9755).", "r²SCAN relaxation of the perfect supercell, and band edges in the primitive cell, in our DFT code (144 atoms): 17 s on 32 vCPUs (AMD EPYC)."]}